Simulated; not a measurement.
{"material": "amorphous Zr₀.₇Y₀.₃O₁.₈₅ on Ge", "family": "amorphous insulators on silicon, germanium and other cubic channels", "design": {"channel": "Ge", "host": "Zr", "guest": "Y", "share": 0.3, "nitrogen": 0}, "what": "one periodic stack of amorphous Zr₀.₇Y₀.₃O₁.₈₅ and Ge(001), with two interfaces", "formula": "Y12Zr28Ge88O90", "method": "A stack is periodic, with two abrupt interfaces on Ge(001), and has no native oxide, interlayer, hydrogen or fixed charge. The insulator has just enough extra anions to take the electrons of the faces' cut bonds. The insulator was melted and quenched between the faces by the learned potential PET-MAD, with every mass set to 25 u, under restraints that keep the channel whole, its back bonds free of anions, the anions apart and the film unpolarised. Then r²SCAN relaxed it for up to about eight steps at one k-point, with the channel's inner planes held, and lined up the two sides by the potentials at their atoms. The insulator's edges are medians over 6 cells of the glass alone, which PET-MAD quenched and r²SCAN relaxed. They are from PBE0 with 1/ε∞ of exact exchange, in one snapshot of PET-MAD's zero-point and 300 K vibrations. The channel's edges are HSE06's at r²SCAN's lattice, with the valence edge raised as spin–orbit coupling raises r²SCAN's. The code is our DFT code, but for the channel's lattice and spin–orbit shift and the glass's ε∞, which are VASP's.", "check_against_measurements": {"summary": "This method failed its check, against internal photoemission from one group on 12 channels and photoemission from seven groups on silicon. Between channels, a change in the insulator's conduction edge over the channel's valence edge was 0.68 eV off (root mean square), where 0.5 was allowed and predicting no change gives 0.70. A change of insulator was 0.69 eV off for electrons, against 0.64, and 0.87 for holes, against 0.92. Without silica, both were about twice as far off as predicting no change. Against internal photoemission, the conduction edges of insulators other than silica lay 0.5 eV too low on silicon, on average, and 0.5 eV too high on germanium. Barriers for holes were 0.7 eV too high on average, and Al₂O₃'s and HfO₂'s on silicon 0.9 to 2.3 eV too high. Nine of the alloy channels weren't compared, SiGe among them. The channel's gap, which the barrier for electrons subtracts, is unchecked, as are the density, the permittivity and the bonds.", "properties": {}}, "caveats": ["The potential feels no long-range field, and it sets where the ions near the interface end up, and so the interface's dipole. Melting eight pairs again in r²SCAN moved their mean barriers by up to 0.7 eV, and the standard errors leave that out.", "A stack has a gap if r²SCAN gives it over 0.3 eV at its one k-point. The others are averaged in, and the mean is unsound if they are the majority.", "By our own rule, a cell is partly crystallised if its cations' strongest Bragg peak is over half a perfect crystal's. Glassy ones have 0.15 to 0.4 of it, and some lie between.", "The hybrid's gaps of these glasses can miss those of real films by about 2 eV either way. Silica's is 9.9 eV against a measured 8.9 (Afanas'ev and Stesmans, 2000)."], "this_stack": {"electron_barrier_ev": 2.157, "hole_barrier_ev": 3.003, "r2scan_gap_at_one_k_point_ev": 0.651}, "mean_of_all_stacks": {"electron_barrier_ev": 2.369, "hole_barrier_ev": 2.79, "percent_with_a_gap": 100.0}, "partly_crystallised": false, "strongest_bragg_peak_of_the_cations": 0.428, "mean_atom_of_the_channel_faces": {"bonds_to_insulator_anions": 2.25, "bonds_to_insulator_cations": 0.0, "bonds_along_the_face": 0.0, "share_with_under_four_bonds": 0.0}, "largest_force_left_ev_angstrom": 0.109, "quench_ps": 13.8, "structure_from_learned_potential": {"lattice_angstrom": [[11.361, 0.0, 0.0], [0.0, 11.361, 0.0], [0.0, 0.0, 30.064]], "sites_fractional": [["Ge", 0.9702, 0.9946, 0.4762], ["Ge", 0.223, 0.2295, 0.4678], ["Ge", 0.0033, 0.5166, 0.4744], ["Ge", 0.2413, 0.7488, 0.4782], ["Ge", 0.4697, 0.9655, 0.4833], ["Ge", 0.7435, 0.29, 0.489], ["Ge", 0.5065, 0.5191, 0.4678], ["Ge", 0.754, 0.7614, 0.4754], ["Ge", 0.114, 0.3756, 0.4247], ["Ge", 0.3781, 0.1161, 0.4304], ["Ge", 0.1159, 0.879, 0.4308], ["Ge", 0.3604, 0.6281, 0.4255], ["Ge", 0.6276, 0.377, 0.4261], ["Ge", 0.8533, 0.1369, 0.4308], ["Ge", 0.6182, 0.8787, 0.4295], ["Ge", 0.8676, 0.6274, 0.4263], ["Ge", 0.9903, 0.2437, 0.3798], ["Ge", 0.2476, 0.9978, 0.381], ["Ge", 0.0003, 0.7504, 0.3803], ["Ge", 0.2447, 0.4974, 0.3785], ["Ge", 0.5011, 0.2461, 0.3812], ["Ge", 0.7476, 0.002, 0.3807], ["Ge", 0.4967, 0.7502, 0.3803], ["Ge", 0.7492, 0.5001, 0.3783], ["Ge", 0.125, 0.125, 0.3306], ["Ge", 0.375, 0.375, 0.3306], ["Ge", 0.125, 0.625, 0.3306], ["Ge", 0.375, 0.875, 0.3306], ["Ge", 0.625, 0.125, 0.3306], ["Ge", 0.875, 0.375, 0.3306], ["Ge", 0.625, 0.625, 0.3306], ["Ge", 0.875, 0.875, 0.3306], ["Ge", 0.0, 0.0, 0.2834], ["Ge", 0.25, 0.25, 0.2834], ["Ge", 0.0, 0.5, 0.2834], ["Ge", 0.25, 0.75, 0.2834], ["Ge", 0.5, 0.0, 0.2834], ["Ge", 0.75, 0.25, 0.2834], ["Ge", 0.5, 0.5, 0.2834], ["Ge", 0.75, 0.75, 0.2834], ["Ge", 0.125, 0.375, 0.2362], ["Ge", 0.375, 0.125, 0.2362], ["Ge", 0.125, 0.875, 0.2362], ["Ge", 0.375, 0.625, 0.2362], ["Ge", 0.625, 0.375, 0.2362], ["Ge", 0.875, 0.125, 0.2362], ["Ge", 0.625, 0.875, 0.2362], ["Ge", 0.875, 0.625, 0.2362], ["Ge", 0.0, 0.25, 0.1889], ["Ge", 0.25, 0.0, 0.1889], ["Ge", 0.0, 0.75, 0.1889], ["Ge", 0.25, 0.5, 0.1889], ["Ge", 0.5, 0.25, 0.1889], ["Ge", 0.75, 0.0, 0.1889], ["Ge", 0.5, 0.75, 0.1889], ["Ge", 0.75, 0.5, 0.1889], ["Ge", 0.125, 0.125, 0.1417], ["Ge", 0.375, 0.375, 0.1417], ["Ge", 0.125, 0.625, 0.1417], ["Ge", 0.375, 0.875, 0.1417], ["Ge", 0.625, 0.125, 0.1417], ["Ge", 0.875, 0.375, 0.1417], ["Ge", 0.625, 0.625, 0.1417], ["Ge", 0.875, 0.875, 0.1417], ["Ge", 0.0071, 0.9985, 0.0945], ["Ge", 0.2508, 0.2501, 0.092], ["Ge", 0.0063, 0.5005, 0.0934], ["Ge", 0.2551, 0.7447, 0.0944], ["Ge", 0.5012, 0.0055, 0.0933], ["Ge", 0.755, 0.2433, 0.0949], ["Ge", 0.5065, 0.499, 0.0945], ["Ge", 0.7501, 0.7495, 0.0935], ["Ge", 0.1334, 0.3809, 0.0438], ["Ge", 0.3833, 0.1335, 0.0437], ["Ge", 0.1341, 0.8724, 0.0486], ["Ge", 0.3936, 0.6337, 0.0474], ["Ge", 0.6323, 0.3698, 0.0497], ["Ge", 0.8958, 0.135, 0.048], ["Ge", 0.6318, 0.8842, 0.0472], ["Ge", 0.8829, 0.6281, 0.0477], ["Ge", 0.9881, 0.2808, 0.9951], ["Ge", 0.2687, 0.9873, 0.0027], ["Ge", 0.9934, 0.769, 0.0001], ["Ge", 0.2831, 0.497, 0.0024], ["Ge", 0.4986, 0.2767, 0.9954], ["Ge", 0.7851, 0.9922, 0.006], ["Ge", 0.487, 0.7897, 0.9982], ["Ge", 0.7721, 0.4815, 0.0068], ["O", 0.7155, 0.0098, 0.5802], ["O", 0.9958, 0.3038, 0.6027], ["Y", 0.6516, 0.6385, 0.9081], ["Zr", 0.8947, 0.6196, 0.8466], ["Zr", 0.2013, 0.5108, 0.6492], ["O", 0.4948, 0.3956, 0.6988], ["Zr", 0.7728, 0.6221, 0.7464], ["O", 0.6095, 0.9839, 0.7879], ["O", 0.5436, 0.7714, 0.9441], ["O", 0.6478, 0.2759, 0.7694], ["O", 0.2667, 0.6079, 0.7038], ["O", 0.099, 0.4024, 0.6871], ["Y", 0.8827, 0.6494, 0.6477], ["Zr", 0.7317, 0.3755, 0.8188], ["O", 0.6793, 0.6261, 0.6863], ["O", 0.805, 0.7427, 0.8838], ["O", 0.2445, 0.4461, 0.898], ["O", 0.3795, 0.8396, 0.4962], ["Zr", 0.0902, 0.6331, 0.5602], ["O", 0.518, 0.0439, 0.8828], ["Zr", 0.1466, 0.4195, 0.8462], ["O", 0.0285, 0.5238, 0.8763], ["O", 0.9995, 0.7889, 0.586], ["O", 0.0817, 0.2247, 0.7472], ["Zr", 0.6743, 0.117, 0.8999], ["O", 0.0414, 0.014, 0.8693], ["Zr", 0.4762, 0.8605, 0.7627], ["O", 0.7524, 0.7362, 0.5365], ["O", 0.4395, 0.2477, 0.5839], ["O", 0.4923, 0.7789, 0.6857], ["Zr", 0.4926, 0.5661, 0.8159], ["O", 0.9682, 0.5103, 0.5339], ["Y", 0.4281, 0.3791, 0.9002], ["Zr", 0.8505, 0.3746, 0.576], ["O", 0.2774, 0.8932, 0.6211], ["O", 0.6474, 0.7816, 0.7549], ["O", 0.3762, 0.9254, 0.8161], ["O", 0.2082, 0.5009, 0.5762], ["Zr", 0.7701, 0.1026, 0.6406], ["O", 0.8795, 0.272, 0.7848], ["O", 0.7384, 0.0657, 0.958], ["Zr", 0.0903, 0.9387, 0.6265], ["O", 0.7455, 0.2456, 0.5984], ["O", 0.3136, 0.2188, 0.8877], ["O", 0.7134, 0.4213, 0.5284], ["O", 0.6058, 0.6276, 0.4893], ["Y", 0.7439, 0.1177, 0.7477], ["Zr", 0.714, 0.86, 0.819], ["O", 0.225, 0.5985, 0.9646], ["O", 0.262, 0.0066, 0.8762], ["O", 0.6871, 0.5549, 0.9686], ["O", 0.5311, 0.3754, 0.8333], ["O", 0.8869, 0.8851, 0.9811], ["O", 0.9722, 0.0116, 0.5367], ["O", 0.8908, 0.5221, 0.7084], ["O", 0.577, 0.7725, 0.846], ["O", 0.2335, 0.2848, 0.5251], ["Y", 0.2648, 0.1034, 0.7317], ["O", 0.3483, 0.2056, 0.7921], ["O", 0.5773, 0.141, 0.6389], ["O", 0.3612, 0.4235, 0.631], ["O", 0.0892, 0.2467, 0.8477], ["Zr", 0.2381, 0.6144, 0.7722], ["O", 0.6383, 0.1922, 0.5114], ["O", 0.0916, 0.0224, 0.6899], ["O", 0.1495, 0.7719, 0.7768], ["O", 0.4832, 0.5643, 0.8826], ["Zr", 0.0091, 0.1386, 0.7991], ["Zr", 0.2917, 0.7925, 0.6762], ["O", 0.5356, 0.6432, 0.5919], ["O", 0.8893, 0.0127, 0.7772], ["O", 0.185, 0.0506, 0.961], ["Zr", 0.3441, 0.3877, 0.5614], ["O", 0.7058, 0.9916, 0.6921], ["O", 0.3428, 0.9219, 0.7239], ["O", 0.6414, 0.5313, 0.7821], ["O", 0.4533, 0.4702, 0.5215], ["O", 0.5511, 0.2495, 0.9407], ["O", 0.7645, 0.9782, 0.8694], ["O", 0.7864, 0.5323, 0.6008], ["O", 0.4877, 0.9906, 0.5427], ["O", 0.1359, 0.009, 0.7859], ["O", 0.8585, 0.1889, 0.6887], ["O", 0.2633, 0.7809, 0.8864], ["O", 0.3282, 0.6683, 0.6286], ["Zr", 0.1501, 0.1382, 0.904], ["O", 0.1293, 0.0979, 0.6053], ["Y", 0.0667, 0.2104, 0.6632], ["O", 0.0391, 0.7667, 0.8601], ["O", 0.8852, 0.277, 0.5181], ["Y", 0.3915, 0.7941, 0.573], ["Y", 0.9239, 0.8832, 0.9037], ["O", 0.9122, 0.9913, 0.6245], ["Zr", 0.4374, 0.255, 0.6581], ["O", 0.7571, 0.5146, 0.866], ["Y", 0.0147, 0.8809, 0.7348], ["Zr", 0.1655, 0.6414, 0.9033], ["Zr", 0.6785, 0.8163, 0.6819], ["Y", 0.435, 0.8587, 0.8909], ["O", 0.2309, 0.7372, 0.5398], ["O", 0.4048, 0.7006, 0.7803], ["O", 0.7618, 0.7953, 0.6237], ["O", 0.0342, 0.7395, 0.9448], ["Zr", 0.9825, 0.397, 0.7434], ["O", 0.8544, 0.7694, 0.7085], ["O", 0.3924, 0.3943, 0.9775], ["O", 0.8416, 0.735, 0.7973], ["O", 0.1084, 0.6304, 0.4883], ["O", 0.3766, 0.8924, 0.976], ["O", 0.113, 0.8028, 0.6774], ["Zr", 0.5801, 0.1335, 0.5691], ["Y", 0.0569, 0.1849, 0.5479], ["Zr", 0.3837, 0.1006, 0.8431], ["O", 0.858, 0.8774, 0.4934], ["O", 0.7381, 0.2465, 0.8651], ["Zr", 0.477, 0.3192, 0.761], ["O", 0.8734, 0.3813, 0.9814], ["O", 0.1176, 0.1206, 0.4819], ["Zr", 0.8449, 0.8897, 0.5675], ["O", 0.2691, 0.2109, 0.6709], ["O", 0.2285, 0.5935, 0.8382], ["O", 0.0554, 0.5888, 0.6262], ["O", 0.1098, 0.4746, 0.7795], ["O", 0.3718, 0.4706, 0.7811], ["Y", 0.4928, 0.5792, 0.6618], ["O", 0.4546, 0.1765, 0.7199], ["Zr", 0.6637, 0.5857, 0.5534], ["O", 0.0394, 0.233, 0.9437], ["O", 0.8699, 0.4991, 0.7925], ["Zr", 0.1685, 0.8814, 0.836]]}, "structure_after_r2scan": {"lattice_angstrom": [[11.361, 0.0, 0.0], [0.0, 11.361, 0.0], [0.0, 0.0, 30.064]], "sites_fractional": [["Ge", 0.9687, 0.9948, 0.4722], ["Ge", 0.2198, 0.2271, 0.4646], ["Ge", 0.0037, 0.5169, 0.4705], ["Ge", 0.24, 0.7485, 0.4749], ["Ge", 0.4666, 0.9633, 0.4796], ["Ge", 0.7424, 0.2854, 0.4838], ["Ge", 0.5046, 0.5203, 0.4642], ["Ge", 0.7533, 0.7605, 0.4714], ["Ge", 0.1129, 0.3742, 0.4229], ["Ge", 0.3762, 0.1159, 0.4288], ["Ge", 0.1145, 0.8785, 0.4298], ["Ge", 0.3586, 0.6283, 0.4236], ["Ge", 0.6256, 0.3786, 0.4245], ["Ge", 0.8511, 0.1359, 0.4293], ["Ge", 0.616, 0.8771, 0.428], ["Ge", 0.8661, 0.6257, 0.4243], ["Ge", 0.9881, 0.2414, 0.3784], ["Ge", 0.2455, 0.9965, 0.3797], ["Ge", 0.0006, 0.7497, 0.379], ["Ge", 0.2443, 0.4966, 0.377], ["Ge", 0.5005, 0.2458, 0.3799], ["Ge", 0.7465, 0.001, 0.3793], ["Ge", 0.496, 0.7493, 0.3788], ["Ge", 0.7478, 0.4996, 0.3765], ["Ge", 0.125, 0.125, 0.3306], ["Ge", 0.375, 0.375, 0.3306], ["Ge", 0.125, 0.625, 0.3306], ["Ge", 0.375, 0.875, 0.3306], ["Ge", 0.625, 0.125, 0.3306], ["Ge", 0.875, 0.375, 0.3306], ["Ge", 0.625, 0.625, 0.3306], ["Ge", 0.875, 0.875, 0.3306], ["Ge", 0.0, 0.0, 0.2834], ["Ge", 0.25, 0.25, 0.2834], ["Ge", 0.0, 0.5, 0.2834], ["Ge", 0.25, 0.75, 0.2834], ["Ge", 0.5, 0.0, 0.2834], ["Ge", 0.75, 0.25, 0.2834], ["Ge", 0.5, 0.5, 0.2834], ["Ge", 0.75, 0.75, 0.2834], ["Ge", 0.125, 0.375, 0.2362], ["Ge", 0.375, 0.125, 0.2362], ["Ge", 0.125, 0.875, 0.2362], ["Ge", 0.375, 0.625, 0.2362], ["Ge", 0.625, 0.375, 0.2362], ["Ge", 0.875, 0.125, 0.2362], ["Ge", 0.625, 0.875, 0.2362], ["Ge", 0.875, 0.625, 0.2362], ["Ge", 0.0, 0.25, 0.1889], ["Ge", 0.25, 0.0, 0.1889], ["Ge", 0.0, 0.75, 0.1889], ["Ge", 0.25, 0.5, 0.1889], ["Ge", 0.5, 0.25, 0.1889], ["Ge", 0.75, 0.0, 0.1889], ["Ge", 0.5, 0.75, 0.1889], ["Ge", 0.75, 0.5, 0.1889], ["Ge", 0.125, 0.125, 0.1417], ["Ge", 0.375, 0.375, 0.1417], ["Ge", 0.125, 0.625, 0.1417], ["Ge", 0.375, 0.875, 0.1417], ["Ge", 0.625, 0.125, 0.1417], ["Ge", 0.875, 0.375, 0.1417], ["Ge", 0.625, 0.625, 0.1417], ["Ge", 0.875, 0.875, 0.1417], ["Ge", 0.006, 0.9989, 0.094], ["Ge", 0.2506, 0.2498, 0.0919], ["Ge", 0.0058, 0.5001, 0.0931], ["Ge", 0.254, 0.7452, 0.0941], ["Ge", 0.5015, 0.0049, 0.0928], ["Ge", 0.7536, 0.2436, 0.0944], ["Ge", 0.5059, 0.4996, 0.094], ["Ge", 0.7499, 0.7486, 0.0932], ["Ge", 0.1312, 0.3785, 0.0424], ["Ge", 0.381, 0.1317, 0.0424], ["Ge", 0.1313, 0.871, 0.047], ["Ge", 0.3903, 0.6323, 0.0458], ["Ge", 0.6307, 0.3701, 0.0479], ["Ge", 0.8922, 0.1333, 0.0462], ["Ge", 0.6296, 0.8815, 0.0454], ["Ge", 0.8801, 0.6254, 0.0462], ["Ge", 0.9859, 0.2784, 0.9931], ["Ge", 0.265, 0.9864, 0.0011], ["Ge", 0.9905, 0.7664, 0.9986], ["Ge", 0.2803, 0.4957, 0.0007], ["Ge", 0.4947, 0.2765, 0.9935], ["Ge", 0.7826, 0.99, 0.0038], ["Ge", 0.482, 0.7892, 0.9963], ["Ge", 0.7715, 0.4785, 0.0042], ["O", 0.7118, 0.0074, 0.5751], ["O", 0.9899, 0.2991, 0.5987], ["Y", 0.6433, 0.6345, 0.9061], ["Zr", 0.8855, 0.6176, 0.8441], ["Zr", 0.1958, 0.507, 0.6461], ["O", 0.4896, 0.3931, 0.6952], ["Zr", 0.7677, 0.6185, 0.743], ["O", 0.6049, 0.9792, 0.784], ["O", 0.535, 0.7672, 0.9417], ["O", 0.6427, 0.2729, 0.7654], ["O", 0.253, 0.6064, 0.7011], ["O", 0.091, 0.3979, 0.6831], ["Y", 0.8794, 0.6473, 0.6448], ["Zr", 0.7255, 0.3712, 0.8149], ["O", 0.6764, 0.6222, 0.6823], ["O", 0.7948, 0.7408, 0.8811], ["O", 0.2368, 0.4423, 0.8945], ["O", 0.3794, 0.8352, 0.4923], ["Zr", 0.0877, 0.631, 0.5569], ["O", 0.5138, 0.0399, 0.8796], ["Zr", 0.1333, 0.4156, 0.8444], ["O", 0.0172, 0.5209, 0.8747], ["O", 0.9974, 0.7875, 0.5816], ["O", 0.0754, 0.2189, 0.7429], ["Zr", 0.669, 0.1128, 0.8972], ["O", 0.0352, 0.0082, 0.867], ["Zr", 0.4694, 0.8555, 0.7608], ["O", 0.7519, 0.7349, 0.532], ["O", 0.4371, 0.2472, 0.5798], ["O", 0.4883, 0.7742, 0.6796], ["Zr", 0.4904, 0.5621, 0.813], ["O", 0.9671, 0.5102, 0.5293], ["Y", 0.4204, 0.3755, 0.8977], ["Zr", 0.8455, 0.3707, 0.572], ["O", 0.2711, 0.886, 0.6177], ["O", 0.64, 0.7768, 0.7512], ["O", 0.3727, 0.9227, 0.8131], ["O", 0.2031, 0.4973, 0.5725], ["Zr", 0.7646, 0.0985, 0.6367], ["O", 0.8739, 0.2686, 0.7811], ["O", 0.7424, 0.0558, 0.9531], ["Zr", 0.0855, 0.9342, 0.6234], ["O", 0.7396, 0.2412, 0.5929], ["O", 0.3078, 0.2142, 0.8842], ["O", 0.7117, 0.421, 0.524], ["O", 0.6056, 0.6271, 0.4853], ["Y", 0.737, 0.1124, 0.7441], ["Zr", 0.7059, 0.8555, 0.8166], ["O", 0.2249, 0.5944, 0.961], ["O", 0.257, 0.0017, 0.8729], ["O", 0.6867, 0.5453, 0.964], ["O", 0.5248, 0.3731, 0.8293], ["O", 0.8846, 0.8817, 0.9794], ["O", 0.9696, 0.0106, 0.5324], ["O", 0.8864, 0.5195, 0.7052], ["O", 0.5675, 0.7677, 0.8421], ["O", 0.2299, 0.2825, 0.5215], ["Y", 0.2604, 0.0993, 0.7282], ["O", 0.3458, 0.1999, 0.7885], ["O", 0.5736, 0.1385, 0.6347], ["O", 0.3561, 0.4204, 0.6274], ["O", 0.0833, 0.241, 0.8447], ["Zr", 0.2327, 0.6088, 0.7701], ["O", 0.6344, 0.1906, 0.5062], ["O", 0.0881, 0.0186, 0.6864], ["O", 0.1428, 0.7676, 0.7744], ["O", 0.4765, 0.5591, 0.8797], ["Zr", 0.0036, 0.1356, 0.7954], ["Zr", 0.2855, 0.7872, 0.6734], ["O", 0.5317, 0.6364, 0.5874], ["O", 0.8856, 0.0106, 0.7724], ["O", 0.1832, 0.0454, 0.9578], ["Zr", 0.3404, 0.3865, 0.5577], ["O", 0.7013, 0.9884, 0.6877], ["O", 0.3387, 0.9164, 0.7204], ["O", 0.6344, 0.5254, 0.7766], ["O", 0.4458, 0.4681, 0.5163], ["O", 0.5451, 0.2449, 0.9385], ["O", 0.7589, 0.976, 0.8649], ["O", 0.7855, 0.5297, 0.5969], ["O", 0.4855, 0.9915, 0.5378], ["O", 0.1299, 0.0048, 0.7826], ["O", 0.8522, 0.186, 0.6844], ["O", 0.2546, 0.7765, 0.8823], ["O", 0.323, 0.6625, 0.6257], ["Zr", 0.1449, 0.1327, 0.9015], ["O", 0.1249, 0.0934, 0.6016], ["Y", 0.0601, 0.2053, 0.66], ["O", 0.0276, 0.7639, 0.8574], ["O", 0.884, 0.2772, 0.5133], ["Y", 0.3888, 0.7879, 0.5708], ["Y", 0.9144, 0.8808, 0.9022], ["O", 0.9081, 0.9892, 0.6203], ["Zr", 0.4318, 0.2517, 0.6545], ["O", 0.7439, 0.5148, 0.8608], ["Y", 0.011, 0.878, 0.732], ["Zr", 0.1577, 0.6367, 0.9013], ["Zr", 0.6733, 0.8128, 0.6788], ["Y", 0.4248, 0.8562, 0.8891], ["O", 0.2305, 0.7327, 0.536], ["O", 0.3985, 0.695, 0.777], ["O", 0.7569, 0.7922, 0.62], ["O", 0.0283, 0.735, 0.9428], ["Zr", 0.9777, 0.393, 0.7398], ["O", 0.8494, 0.7659, 0.7054], ["O", 0.3882, 0.3924, 0.9745], ["O", 0.8324, 0.7316, 0.7945], ["O", 0.108, 0.6312, 0.4839], ["O", 0.3717, 0.8907, 0.9736], ["O", 0.1059, 0.799, 0.6737], ["Zr", 0.5779, 0.1342, 0.5648], ["Y", 0.055, 0.1819, 0.5447], ["Zr", 0.3789, 0.0969, 0.84], ["O", 0.8539, 0.8789, 0.4889], ["O", 0.728, 0.242, 0.8609], ["Zr", 0.4721, 0.3172, 0.7575], ["O", 0.8727, 0.3793, 0.978], ["O", 0.1133, 0.1188, 0.4773], ["Zr", 0.8411, 0.8883, 0.5636], ["O", 0.2638, 0.206, 0.667], ["O", 0.2138, 0.5896, 0.8357], ["O", 0.0519, 0.5864, 0.6225], ["O", 0.1062, 0.4658, 0.7765], ["O", 0.3671, 0.4692, 0.7779], ["Y", 0.4919, 0.5757, 0.6576], ["O", 0.4502, 0.1739, 0.7159], ["Zr", 0.6642, 0.584, 0.5495], ["O", 0.037, 0.2297, 0.9414], ["O", 0.8655, 0.4968, 0.7895], ["Zr", 0.158, 0.8773, 0.8339]]}, "definitions": "The barrier for holes is the channel's valence edge less the insulator's, and that for electrons is the insulator's conduction edge less the channel's. By our own rule, the glass's valence edge passes over one filled level for every 20 anions, which in oxides usually puts it 0.2 to 0.7 eV under the highest, and with nitrogen can put it further. Its conduction edge passes over up to as many empty levels that are spread over fewer than ten atoms.", "run_times": ["r²SCAN and HSE06 on the channel's crystal in our DFT code (8 atoms): 44 s on 16 vCPUs (Intel Xeon).", "melt, quench and vibrations of the glass with PET-MAD, 6 runs (97 atoms): 1,928 to 1,986 s each on 4 vCPUs (AMD EPYC).", "r²SCAN relaxation of the glass in our DFT code, 6 runs (97 atoms): 87 to 364 s each on 16 vCPUs (AMD EPYC, Intel Xeon).", "levels of the glass in our DFT code, once with HSE06 and twice with dielectric-dependent PBE0, 6 runs (97 atoms): 186 to 723 s each on 16 vCPUs (AMD EPYC, Intel Xeon).", "melt and quench of the insulator on the channel with PET-MAD, 10 runs (218 atoms): 545 to 1,784 s each on 16 vCPUs (AMD EPYC, Intel Xeon).", "r²SCAN relaxation of the stack in our DFT code, 10 runs (218 atoms): 170 to 434 s each on 16 vCPUs (AMD EPYC, Intel Xeon)."]}